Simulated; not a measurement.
{"formula": "YCu2", "space_group": "Imma", "property": "relaxed structure and ground state", "method": {"name": "PBE", "program": "dft", "in_general": "The crystal is relaxed with density functional theory in a plane-wave PAW code, using PBE, a GGA functional, with spin. DFT starts from a learned potential's guess (PET-MAD or PET-OMat) where that lies near the starting structure, and from the starting structure too where the guess goes far. A few collinear magnetic orders are tried wherever a moment survives, and the relaxation keeps the starting symmetry unless such an order lowers it. All this is at 0 K, for perfectly ordered crystals, without zero-point energy, spin–orbit coupling, a Hubbard U or long-range dispersion forces."}, "structure": {"cell": {"a": 4.282, "b": 6.875, "c": 7.369}, "sites": [["Y", "4e", 0, 0.25, 0.0421], ["Cu", "8h", 0, 0.0495, 0.6648]], "relaxed_in": "PBE", "starting_structure": "a measured one from the Crystallography Open Database", "before_relaxation": {"space_group": "Imma", "cell": {"a": 4.308, "b": 6.891, "c": 7.303}, "sites": [["Y", "4e", 0, 0.25, 0.046], ["Cu", "8h", 0, 0.052, 0.662]]}}, "values": {"volume_Å3_per_atom": 18.08, "density_g_per_cm3": 6.61, "formation_energy_eV_per_atom": -0.275, "band_gap_eV": 0.0, "magnetic_order": "none"}, "measured": ["Measured at an unlisted temperature: a = 4.308 Å, b = 6.891 Å and c = 7.303 Å (Kejriwal and Ryba, Acta Crystallographica 16, 853, 1963; COD 2310298). The relaxed volume is 0.1% larger. In the measured cell, the relaxed fractional coordinates put every atom within 0.03 Å of its measured place."], "notes_on_the_results": {"notes": ["Relaxed YCu₂: space group Imma, 6 atoms in the primitive cell, 18.08 Å³ per atom, 6.61 g/cm³", "Neighbours: Y has 12 Cu (4 at 2.97, 2 at 2.98 and 6 at 3.10 Å) and 2 Y at 3.49 Å. Cu has 4 Cu (2 at 2.48, 1 at 2.52 and 1 at 2.76 Å) and 6 Y (2 at 2.97, 1 at 2.98 and 3 at 3.10 Å).", "Formation energy: −0.275 eV per atom, from hcp Y (space group P6_3/mmc) and fcc Cu (space group Fm-3m).", "Magnetism: no moments. No lower state came from starting with parallel or opposed spins.", "Band gap (PBE): none, so it is a metal. The density of states at the Fermi level, averaged over about 0.1 eV, is 0.60 per eV per atom."]}, "run_times": {"this_calculation": ["PBE single point, 10 runs: from 5 s (6 atoms, 320 k-points, light settings) to 33 s (12 atoms, 160 k-points, spin-polarised, light settings) on 4 vCPUs, summing to 2.4 min.", "PBE single point, 2 runs (12 atoms, 192 k-points, spin-polarised, light settings): 7 to 14 s each on 16 vCPUs.", "PBE relaxation (6 atoms, 360 k-points, 7 steps): 49 s on 4 vCPUs (Intel Xeon).", "PBE relaxation (6 atoms, 864 k-points, 6 steps): 40 s on 16 vCPUs (Intel Xeon).", "PBE single point with band energies (6 atoms, 500 k-points, bands at 317 k-points): 17 s on 4 vCPUs (AMD EPYC).", "Together these used 30 vCPU-minutes."]}}